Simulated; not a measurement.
{"guest": "S", "face": "ε-TaN(10-11)", "about": "S on the face and between the atoms under it. That bears on whether it gathers at the face of a growing film of TaN, or is buried in it. The face was cut from the crystal with a = 5.21, c = 2.91 Å, with N outermost.", "coverage": "1 S atom in the cell, or 1.2 on each nm²", "method": "Plane-wave PAW DFT in VASP 6.6.1, with its usual datasets at 450 eV. rev-vdW-DF2 made the structures, from the proposals of the learned potential PET-MAD. RPBE, BEEF-vdW and r²SCAN+rVV10 are single points on those, with all lengths scaled to each one's own lattice. The face is an ideal one, in a small cell with no other defect, and energies are electronic unless they say otherwise. The slab is Ta45N45, 11.6 Å thick with its lowest 33 atoms held, in a cell of 0.84 nm² by 25.2 Å. Its k-mesh is 2×2 shifted for structures and 4×4 shifted for energies, which are extrapolated from a Gaussian smearing of 0.2 eV, and have a dipole correction. The slab's runs have no spin, and each state was tested for a magnet from one start in rev-vdW-DF2. Against rev-vdW-DF2's, lengths are +0.8% in RPBE, +0.4% in BEEF-vdW, -0.2% in r²SCAN+rVV10. A depth is measured from the surface that a ball of radius 4 Å traces as it rolls over the film's nuclei. An atom is on the face where that is negative, shallow down to 2.15 Å, and deep from there to 4.3 Å.", "search": "PET-MAD relaxed 224 starts of the atom, on the face and under it, and found 12 minima that leave the other atoms on their sites. DFT relaxed the lowest few of each zone, and also started in up to three shallow holes where PET-MAD has no minimum. A zone's state is the lowest that ended there. Any structure in which whole planes of the film had slid was set aside, even if lower, since these values are for the unfaulted film. PET-MAD then tried 96 bands between near minima, and 48 pushes of the atom. A top is the highest saddle that DFT converged on the lowest route that was found between two states, and was followed down on both sides. A route may begin at any site on the face whose depth is less than −0.8 Å, since moves along the face are taken to be easier. A lower state or route may exist, and a hop this near the face needn't have the bulk's barrier.", "known_errors": ["Our check against measurements, mostly quoted ones, had only lone atoms in pure metals, with no halogen and only two on a lattice site. It added the interstitials' zero-point energies. For the deepest H's energy against the enthalpy of solution in the bulk, in 14 cases (H), rev-vdW-DF2 was off by a mean 0.11 eV (24% of their mean size), and by 21% in the changes between them, which met our mark. The first figure is 42% in RPBE, 52% in BEEF-vdW and 23% in r²SCAN+rVV10. For the face's state against the deepest, beside the enthalpy of segregation, in 15 cases (C, S, Si and H), rev-vdW-DF2 was off by a mean 0.29 eV (23% of their mean size), and by 56% in the changes between them, which missed our mark. The first figure is 25% in RPBE, 25% in BEEF-vdW and 30% in r²SCAN+rVV10. Those on a lattice site were off by 0.70 eV (50%) and 0.75 eV (79%), against measurements that we had marked beforehand as weak.", "For the barriers against measured ones, most of which are of diffusion in the bulk and were set beside the inner hop's, in 15 cases (C, H, N and O), rev-vdW-DF2 was off by a mean 0.24 eV (18% of their mean size), and by 34% in the changes between them, which missed our mark. The first figure is 17% in RPBE, 19% in BEEF-vdW and 19% in r²SCAN+rVV10.", "In random samples, the differences between a case's states and tops moved by a mean 0.01 eV (1% of their mean size) and at most 0.10 eV, in 174 cases, with two more k-points each way in rev-vdW-DF2. Lone atoms' formation energies then moved by a mean 0.01 eV (1% of their mean size) and at most 0.14 eV, in 171 cases. The Bader charges' grid wasn't tested.", "Our DFT code, a second code with its own datasets, differed on the energies between states and tops by a mean 0.02 eV (1% of their mean size) and at most 0.14 eV, in 122 cases, and in r²SCAN+rVV10 by a mean 0.02 eV (1% of their mean size) and at most 0.15 eV, in 122 cases. It didn't repeat the formation energies.", "On lattice sites, a larger slab moved those differences in rev-vdW-DF2 by a mean 0.11 eV (13% of their mean size) and at most 0.53 eV, in 18 cases, and the formation energies by a mean 0.09 eV (5% of their mean size) and at most 0.59 eV, in 20 cases.", "Between the atoms, a larger slab moved those differences in rev-vdW-DF2 by a mean 0.08 eV (4% of their mean size) and at most 0.37 eV, in 9 cases, and the formation energies by a mean 0.05 eV (4% of their mean size) and at most 0.20 eV, in 9 cases.", "With three times the starts, on the same potential, 1 of 119 states and 1 of 15 tops were new or over 0.05 eV lower."], "states": {"on the face": {"formation_energy_eV": {"from": "H2S less H2, in the gas", "rev-vdW-DF2": -3.08, "RPBE": -2.57, "BEEF-vdW": -2.94, "r²SCAN+rVV10": -3.2, "range": "0.63 eV, 21% of their mean size", "signs": "agree"}, "in_rev-vdW-DF2": {"depth_Å": -2.11, "height_over_the_clean_face's_outermost_atoms_Å": 0.95, "nearest_neighbours_Å": {"Ta": [2.43, 2.62, 2.77], "N": [2.83]}, "bader_charge_e": -0.94, "largest_move_of_a_film_atom_Å": 0.11, "strain_energy_of_the_film_without_its_guests_on_the_structures_mesh_eV": 0.19, "wavenumbers_cm-1": "133 186 334", "it_and_its_neighbours_Å": "S 0.00 0.00 0.95; Ta -1.43 1.32 -0.50; Ta -0.49 -1.90 -0.79; Ta 1.47 0.90 -1.22; N -0.46 -0.09 -1.85"}}, "shallow": "No minimum was found that leaves the other atoms on their sites. DFT's starts there ended 1 on the face and 2 with one of the film's atoms moved by over 1.5 Å. The lowest structure at that depth, with one of the film's atoms moved by over 1.5 Å, lies +4.40 eV from the state on the face, in rev-vdW-DF2 on the structures' mesh.", "deep": {"formation_energy_eV": {"from": "H2S less H2, in the gas", "rev-vdW-DF2": 5.96, "RPBE": 6.43, "BEEF-vdW": 6.09, "r²SCAN+rVV10": 6.39, "range": "0.47 eV, 8% of their mean size", "signs": "agree"}, "energy_over_that_on_the_face_eV": {"rev-vdW-DF2": 9.04, "RPBE": 9.0, "BEEF-vdW": 9.03, "r²SCAN+rVV10": 9.59, "range": "0.59 eV, 6% of their mean size", "signs": "agree"}, "in_rev-vdW-DF2": {"depth_Å": 3.61, "height_over_the_clean_face's_outermost_atoms_Å": -4.44, "nearest_neighbours_Å": {"Ta": [2.22, 2.22, 2.25, 2.25], "N": [2.41, 2.42, 2.42, 2.45, 2.46, 2.48]}, "bader_charge_e": -0.71, "largest_move_of_a_film_atom_Å": 0.35, "strain_energy_of_the_film_without_its_guests_on_the_structures_mesh_eV": 3.2, "wavenumbers_cm-1": "526 541 572", "it_and_its_neighbours_Å": "S 0.00 0.00 -4.44; Ta 0.64 -1.55 -5.90; Ta 1.71 -0.04 -3.02; Ta -0.40 1.99 -5.40; Ta -2.02 -0.35 -3.52; N -0.16 -0.73 -2.15; N -1.12 -2.11 -4.78; N 1.58 1.81 -4.18; N -1.15 1.76 -3.21; N 0.62 0.42 -6.78; N -2.07 0.44 -5.75"}}}, "barriers": {"rates": "By transition-state theory for one atom, at kT/h over the highest in free energy of the top and the two states, with no tunnelling or count of equivalent paths. Only that atom vibrates, harmonically and as in rev-vdW-DF2, with modes under 50 cm⁻¹ raised to that. At a top it has the two modes across its own motion.", "°C": [200, 300, 400], "from the face to the deep state": {"route": "PET-MAD's route has 14 saddles, of which DFT tried the highest 3.", "inward": {"barrier_eV": {"rev-vdW-DF2": 9.95, "RPBE": 9.53, "BEEF-vdW": 9.66, "r²SCAN+rVV10": 10.57, "range": "1.04 eV, 10% of their mean size"}, "rev-vdW-DF2_zero_point_change_to_the_top_eV": 0.02, "rev-vdW-DF2_prefactor_at_300_°C_per_s": "1.5e+12", "log10_rate_constant_per_s": {"rev-vdW-DF2": [-94.0, -75.5, -62.5], "RPBE": [-89.5, -71.8, -59.4], "BEEF-vdW": [-91.0, -73.0, -60.3], "r²SCAN+rVV10": [-100.6, -81.0, -67.1], "range": [11.1, 9.2, 7.7]}}, "outward": {"no_single_barrier_or_rate": "On PET-MAD the route passes a minimum 3.4 eV under this state, at a depth of 1.5 Å, from which it has to climb 1.5 eV. If it is that deep, it would hold the atom, and the top's height wouldn't give the time that this way takes.", "top_over_this_state_eV": {"rev-vdW-DF2": 0.91, "RPBE": 0.53, "BEEF-vdW": 0.63, "r²SCAN+rVV10": 0.99, "range": "0.46 eV, 60% of their mean size"}}, "top_in_rev-vdW-DF2": {"depth_Å": 3.52, "height_over_the_clean_face's_outermost_atoms_Å": -4.16, "nearest_neighbours_Å": {"Ta": [2.28, 2.33, 2.38, 2.43], "N": [2.42, 2.46, 2.47, 2.6, 2.63]}, "bader_charge_e": -0.8, "largest_move_of_a_film_atom_Å": 1.56, "strain_energy_of_the_film_without_its_guests_on_the_structures_mesh_eV": 6.95, "wavenumbers_cm-1": "437 527", "it_and_its_neighbours_Å": "S 0.00 0.00 -4.16; Ta 0.11 1.87 -5.45; Ta 2.05 -0.17 -3.05; Ta -1.75 -0.45 -2.61; N -1.60 0.40 -5.93; Ta 1.06 -1.51 -5.75; N -0.61 -2.28 -4.82; N 0.43 -0.87 -1.88; N 1.98 1.67 -4.19; N -1.02 1.61 -2.34"}, "minima_on_its_two_sides_in_rev-vdW-DF2": {"outer": {"is": "with one of the film's atoms moved by over 1.5 Å", "depth_Å": 3.37, "eV_against_the_top_on_the_structures_mesh": -0.2}, "inner": {"is": "deep", "depth_Å": 3.63, "eV_against_the_top_on_the_structures_mesh": -0.73}}}}, "doubts": ["Some of these results are doubtful; see the notes after them."], "notes_on_the_results": {"doubts": ["The top before the deep state is mainly a motion of other atoms than the one that goes in, so its prefactors are rough."]}, "run_times": ["rev-vdW-DF2 single points on a crystal at several volumes in VASP (6 atoms): 472 s on 16 vCPUs (AMD EPYC).", "RPBE single points on a crystal at several volumes in VASP (6 atoms): 100 s on 16 vCPUs (AMD EPYC).", "BEEF-vdW single points on a crystal at several volumes in VASP (6 atoms): 478 s on 16 vCPUs (AMD EPYC).", "r²SCAN+rVV10 single points on a crystal at several volumes in VASP (6 atoms): 345 s on 16 vCPUs (Intel Xeon).", "a search with the learned potential PET-MAD, 5 runs (90 to 91 atoms): 21 to 10,012 s each on 16 vCPUs (AMD EPYC, Intel Xeon).", "rev-vdW-DF2 relaxation of a slab in VASP, with the learned potential PET-MAD choosing the steps, 10 runs (90 to 91 atoms): 694 to 4,046 s each on 16 vCPUs (AMD EPYC, Intel Xeon).", "rev-vdW-DF2 single point on a slab in VASP, with Bader's charges by critic2, 5 runs (90 to 91 atoms): 1,019 to 1,496 s each on 16 vCPUs (AMD EPYC, Intel Xeon).", "RPBE, BEEF-vdW and r²SCAN+rVV10 single points on a slab in VASP, 4 runs (90 to 91 atoms): 3,727 to 8,361 s each on 16 vCPUs (AMD EPYC, Intel Xeon).", "rev-vdW-DF2 test for spin in VASP (90 atoms): 1,275 s on 16 vCPUs (Intel Xeon).", "rev-vdW-DF2 test for spin, force constants of a guest, and single point without it in VASP, 3 runs (91 atoms): 1,770 to 2,331 s each on 16 vCPUs (AMD EPYC, Intel Xeon).", "rev-vdW-DF2 search for a saddle in VASP, with the learned potential PET-MAD choosing the steps, 3 runs (91 atoms): 1,086 to 3,664 s each on 16 vCPUs (AMD EPYC).", "rev-vdW-DF2 relaxations from a saddle's two sides in VASP, with the learned potential PET-MAD choosing the steps (91 atoms): 1,730 s on 16 vCPUs (AMD EPYC).", "rev-vdW-DF2 relaxation of a molecule, and its single points in four functionals, in VASP, 2 runs (2 to 3 atoms): 132 to 206 s each on 16 vCPUs (AMD EPYC)."]}